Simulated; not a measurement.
{"what": "the C 1s XPS line at a defect", "defect": "interstitial H", "place": "2.1 Å into the 4H-SiC from interface 2, the C face, (000-1), of 4H-SiC under nitrided SiO₂", "stack": "nitrided SiO₂ on the polar faces of 4H-SiC", "series": ["XPS lines: interstitial H in a stack of nitrided SiO₂ on the polar faces of 4H-SiC, by its depth at interface 2, the C face, (000-1), of 4H-SiC under nitrided SiO₂"], "model": "The clean cell has 283 atoms and is 11.1 × 11.1 Å in the plane. It repeats 15 Å of 4H-SiC and 12 Å of amorphous SiO₂, with no vacuum. In the plane the 4H-SiC has r²SCAN's lattice constant (a = 3.078 Å). The film is one small, fully bonded network of about 2.3 g/cm³, which stands in for the glass. It has five N atoms near interface 1, but its band edges and permittivity are taken as the pure oxide's. Interface 1 has six Si–O and five Si–N bonds to the film, with one C adatom on three Si. Interface 2 has three C–Si and three C–O bonds to the film, with eight threefold N atoms in place of C. The cell is one of 48 networks that were annealed by switching bonds under a model of springs, with three H atoms on chosen sorts of site. The learned potential PET-MAD relaxed the lowest, and r²SCAN chose among eight for a low energy, a clean gap, a small field in the channel and a usual density. The cell was aged until 47 anneals and pushes with PET-MAD proposed nothing that r²SCAN put 0.01 eV lower. r²SCAN then relaxed its atoms and its period. A real interface has many local structures, and this is only one.", "method": "XPS binding energies by ΔSCF in VASP 6.6.1, with plane waves to 420 eV and PAW potentials, in the screened hybrid HSE06, the meta-GGA r²SCAN and the GGA PBEsol, each self-consistent. A binding energy is the total energy with one core electron taken from one atom, less the ground state's, with the atoms held. The valence electrons relax about the hole. The hole is spherical and has no spin, and the other core electrons are frozen, so there are no multiplets, spin–orbit splittings, satellites or widths. The structures were relaxed beforehand in our DFT code's HSE06. The runs have the one k-point (¼, ¼, ¼). The electron leaves the cell, and the hole's periodic images are removed by this study's own solution of Komsa and Pasquarello's model, with the layers' calculated optical permittivities. That leaves a lone hole at its nearest interface, with the thick layer on each side going on for ever, and with any layer of under 8.5 Å between them as it is. No layer has free carriers. The defect has the lowest form that a search found near its site, from starts that were built by rule or proposed by learned potentials. It's named as it was built, and its bonds show what it became. Only a few of the added and near atoms have a hole. Most near ones were picked for a bond to an added atom or for the largest change of their potential in our DFT code, so they aren't typical. Each charge has the spin that a search for lower electronic states found in our DFT code, and keeps it with the hole. Of the charges that stayed at the defect, those given are up to three that HSE06 has lowest as the Fermi level crosses the gap of 4H-SiC, with the one at its top, and the neutral one of a bare O vacancy. None under −4 was tried, and those over +4 only for some impurities and added protons. The defect's own images are removed by that model too, with static permittivities, and its cell is lined up with the clean stack at the far atoms. The PAW files are C, H, N, O and Si_GW. VASP's warning from BRMIX comes once, as a charged cell's run starts from neutral atoms' densities, and is harmless there. Where mixing didn't settle, a run went on by direct minimisation, and any error from FEXCP is that first try's.", "known_errors": "Against measurements, this study's HSE06 values (r²SCAN's at metals) were off on average by 0.32 eV (28.4%) in 55 shifts of atoms at interfaces or defects (with the right sign in 50 of the 51 of 0.3 eV or more), 0.33 eV (12.1%) in 16 shifts between layers (with the right sign in 16 of the 16 of 0.3 eV or more) and 0.42 eV (42% of a typical shift of 1 eV) in 38 lines counted from another element's or from a metal's Fermi level. Our marks are 25% with nine right signs in ten for each of the first two groups, and 0.5 eV for the third. By those, the first misses. Without GeO₂'s values, whose miss led us to change Ge's PAW file, the first group was 0.29 eV (26.6%) off, and the first misses. 49 more measured values have no calculated one. A measured peak's assignment to a bonding is itself often inferred, and some were measured on another shell, as Ga's and Ge's 3d. As a test of the frozen core, HSE06's shifts between gas molecules were set against all-electron ΔSCF in PySCF: C 1s was, on average over 6 shifts, 0.09 eV (2%) off, mostly too large. In r²SCAN, a cell of twice the area moved six shifts in three clean stacks by up to 0.04 eV (4% of a shift of 1 eV), and a 4 × 4 mesh of k-points by up to 0.01. A shift between two layers includes this model's interface dipole. Its error can only be judged from the band offsets, which have the functional's own error too. Over this study's defects the size checks average 0.02, 0.03 and 0.07 eV at charges 0, ±1 and ±2 (about 9, 3 and 6% of the initial-state changes), though far-reaching forms have none. At ±3 and ±4, where few have one, the correction for the defect's images averages 0.4 eV (25%). No higher charge has one, so those are the least sure. ", "notes": ["An unpaired electron splits the lines of the atoms that it lies on, and the values are of the mean.", "No value is given where it wasn't run, as r²SCAN's hole had drawn electrons into an empty level. That is so in HSE06 for C36 in charge 0.", "No value is given where the hole pulls an empty level under the filled ones, and draws electrons into it, which sudden photoemission need not do. That is so in r²SCAN and PBEsol for C36 in charge 0."], "conventions": "A shift is positive where the binding energy is higher, and counts from a layer's mean line in the clean stack: C 1s from that of the 4H-SiC. A mean line is that of the layer's regular inner atoms, with their mean initial state and the mean screening of up to three of them. A shift's initial-state part is that of the core's Kohn–Sham level in the ground state, and its final-state part is the rest, which comes from how the hole is screened. Each binding energy is calculated as a difference from the same line in a gas, and put on an absolute scale by the measured C 1s at 290.91 eV in CH₄ (as given in Huang, J. Chem. Theory Comput., 20, 7990, 2024). A shift uses no measured value. The valence edge of 4H-SiC is its bulk's, at the layer's middle in the clean stack, in each functional's own bands, and a crystal's includes spin–orbit coupling. Its distance from this cell's last filled level is our DFT code's, with r²SCAN's for PBEsol. A measurement from the Fermi level is higher by that level's height over the edge. An IAO charge is an atom's charge in our DFT code's intrinsic atomic orbitals, in HSE06, without the hole. Atoms keep their numbers in the clean stack. A depth counts from the plane that divides two layers, which an interface's own atoms can lie on either side of. Interface 1 is the Si face, (0001), of 4H-SiC under nitrided SiO₂. Interface 2 is the C face, (000-1), of 4H-SiC under nitrided SiO₂. Added atoms follow the last. A change is an atom's binding energy with the defect, less its own in the clean stack. Places in Å count from the defect's centre, with z across the layers. In the model of the images the defect is three Gaussian charges of either sign, at that centre and 4 Å above and below it, which add up to its own and are fitted to the far atoms' levels. A size check is what a cell of twice the area, relaxed again, would add to a line's initial-state part, going by the potential at that atom in our DFT code's HSE06. The values don't include it.", "mean_lines_of_the_clean_stack": [{"line": "C 1s", "layer": "4H-SiC", "inner_atoms": 60, "of_which_a_hole_counts_in_the_mean": 1, "shift_eV": "the zero", "C 1s binding energy from the valence edge of 4H-SiC, eV": {"HSE06": 281.51, "r²SCAN": 281.8, "PBEsol": 282.26}, "standard_deviation_of_their_initial_state_shifts_in_PBEsol_eV": 0.09, "slope_of_the_layer's_initial_state_shifts_along_z_in_PBEsol_eV_per_nm": -0.12, "part of the line that is screening by the other layers, in the continuum model, eV": 0.04}], "the_same_atoms_in_the_clean_stack": [{"atom": "C41", "place": "3.2 Å into the 4H-SiC from interface 2", "bonds_angstrom": {"Si53": 1.894, "Si54": 1.898, "Si57": 1.902, "Si26": 1.913}, "iao_charge": -1.05, "C 1s shift, eV": {"HSE06": 0.29, "r²SCAN": 0.28, "PBEsol": 0.27}, "parts_of_PBEsol's_shift_eV": {"initial_state": 0.28, "final_state": -0.01}}, {"atom": "C8", "place": "0.7 Å into the 4H-SiC from interface 2", "bonds_angstrom": {"O275": 1.444, "Si21": 1.917, "Si26": 1.923, "Si20": 1.953}, "iao_charge": -0.54, "C 1s shift, eV": {"HSE06": 2.31, "r²SCAN": 2.29, "PBEsol": 2.2}, "parts_of_PBEsol's_shift_eV": {"initial_state": 2.01, "final_state": 0.19}}, {"atom": "C36", "place": "3.2 Å into the 4H-SiC from interface 2", "bonds_angstrom": {"Si51": 1.882, "Si52": 1.888, "Si21": 1.895, "Si54": 1.9}, "iao_charge": -1.06, "C 1s shift, eV": {"HSE06": 0.19, "r²SCAN": 0.19, "PBEsol": 0.18}, "parts_of_PBEsol's_shift_eV": {"initial_state": 0.17, "final_state": 0.01}}], "with_the_defect": [{"charge": "+1", "net_spin_moment_mu_B": 0, "Fermi levels at which our DFT code's HSE06 has it lowest of the charges that stayed at the defect, in eV over the valence edge of 4H-SiC where that layer comes nearest, in a gap of 3.13 eV": [0.0, 1.15], "place": "2.3 Å into the 4H-SiC from interface 2", "new_bonds_angstrom": {"Si26–O242": 1.85, "C41–H284": 1.09}, "broken_bonds_angstrom": {"Si26–C41": 3.09}, "atoms_with_a_hole": [{"atom": "C41", "which": "bonded to the added H", "place": "3.4 Å into the 4H-SiC from interface 2", "bonds_angstrom": {"H284": 1.089, "Si53": 1.867, "Si54": 1.872, "Si57": 1.875}, "iao_charge": -0.95, "C 1s shift, eV": {"HSE06": 0.79, "r²SCAN": 0.81, "PBEsol": 0.71}, "parts_of_PBEsol's_shift_eV": {"initial_state": 0.53, "final_state": 0.18}, "change_eV": {"HSE06": 0.5, "r²SCAN": 0.53, "PBEsol": 0.44}, "parts_of_PBEsol's_change_eV": {"initial_state": 0.25, "final_state": 0.19}, "size_check_eV": 0.0}, {"atom": "C8", "which": "2.5 Å from the defect's centre", "place": "0.6 Å into the 4H-SiC from interface 2", "bonds_angstrom": {"O275": 1.467, "Si26": 1.934, "Si21": 1.937, "Si20": 1.982}, "iao_charge": -0.56, "C 1s shift, eV": {"HSE06": 3.1, "r²SCAN": 3.04, "PBEsol": 2.93}, "parts_of_PBEsol's_shift_eV": {"initial_state": 2.75, "final_state": 0.18}, "change_eV": {"HSE06": 0.79, "r²SCAN": 0.76, "PBEsol": 0.73}, "parts_of_PBEsol's_change_eV": {"initial_state": 0.75, "final_state": -0.02}, "size_check_eV": 0.0}, {"atom": "C36", "which": "3.2 Å from the defect's centre", "place": "3.2 Å into the 4H-SiC from interface 2", "bonds_angstrom": {"Si51": 1.887, "Si21": 1.892, "Si52": 1.898, "Si54": 1.903}, "iao_charge": -1.06, "C 1s shift, eV": {"HSE06": 0.59, "r²SCAN": 0.58, "PBEsol": 0.55}, "parts_of_PBEsol's_shift_eV": {"initial_state": 0.57, "final_state": -0.02}, "change_eV": {"HSE06": 0.4, "r²SCAN": 0.39, "PBEsol": 0.38}, "parts_of_PBEsol's_change_eV": {"initial_state": 0.4, "final_state": -0.02}, "size_check_eV": -0.01}], "near_atoms_angstrom": {"H284": [0.0, 0.0, 0.0], "C41": [0.03, 0.08, 1.09], "Si26": [0.1, 0.2, -2.0], "Si53": [-0.38, -1.65, 1.65], "Si54": [-1.27, 1.33, 1.59], "Si57": [1.76, 0.61, 1.58], "N12": [0.45, 1.86, -1.58], "C8": [-1.72, -0.41, -1.75], "C10": [1.42, -1.2, -1.71], "Si20": [-2.0, -2.17, -0.89], "C35": [-2.07, -2.12, 0.97], "C38": [0.89, -2.85, 0.98], "Si23": [0.88, -2.91, -0.88], "C36": [-2.96, 0.81, 0.9], "C43": [3.01, -0.63, 0.94], "Si21": [-2.97, 0.87, -0.99], "C42": [-0.81, 3.03, 0.91]}, "PBEsol's initial-state changes of the near atoms' lines, with no hole, eV": {"C41 1s": 0.25, "Si26 2p": 1.66, "Si53 2p": 0.21, "Si54 2p": 0.25, "Si57 2p": 0.25, "N12 1s": 1.0, "C8 1s": 0.75, "C10 1s": 0.81, "Si20 2p": 0.49, "C35 1s": 0.4, "C38 1s": 0.4, "Si23 2p": 0.49, "C36 1s": 0.4, "C43 1s": 0.41, "Si21 2p": 0.5, "C42 1s": 0.45}}, {"charge": "0", "net_spin_moment_mu_B": 1, "hirshfeld_spins_in_dft's_HSE06": {"C36": 0.53}, "Fermi levels at which our DFT code's HSE06 has it lowest of the charges that stayed at the defect, in eV over the valence edge of 4H-SiC where that layer comes nearest, in a gap of 3.13 eV": [1.16, 1.56], "place": "2.1 Å into the 4H-SiC from interface 2", "new_bonds_angstrom": {"C8–H284": 1.11, "Si21–O275": 1.62}, "broken_bonds_angstrom": {"C8–O275": 2.73, "Si21–C36": 3.2}, "atoms_with_a_hole": [{"atom": "C41", "which": "2.4 Å from the defect's centre", "place": "3.3 Å into the 4H-SiC from interface 2", "bonds_angstrom": {"Si57": 1.867, "Si53": 1.895, "Si54": 1.895, "Si26": 1.899}, "iao_charge": -1.07, "C 1s shift, eV": {"HSE06": 0.07, "r²SCAN": 0.06, "PBEsol": 0.05}, "parts_of_PBEsol's_shift_eV": {"initial_state": 0.04, "final_state": 0.01}, "change_eV": {"HSE06": -0.22, "r²SCAN": -0.22, "PBEsol": -0.21}, "parts_of_PBEsol's_change_eV": {"initial_state": -0.24, "final_state": 0.03}, "size_check_eV": 0.0}, {"atom": "C8", "which": "bonded to the added H", "place": "1.1 Å into the 4H-SiC from interface 2", "bonds_angstrom": {"H284": 1.106, "Si21": 1.859, "Si26": 1.861, "Si20": 1.901}, "iao_charge": -1.02, "C 1s shift, eV": {"HSE06": 0.25, "r²SCAN": 0.26, "PBEsol": 0.14}, "parts_of_PBEsol's_shift_eV": {"initial_state": -0.03, "final_state": 0.17}, "change_eV": {"HSE06": -2.05, "r²SCAN": -2.03, "PBEsol": -2.06}, "parts_of_PBEsol's_change_eV": {"initial_state": -2.03, "final_state": -0.03}, "size_check_eV": -0.01}, {"atom": "C36", "which": "1.9 Å from the defect's centre", "place": "3.6 Å into the 4H-SiC from interface 2", "bonds_angstrom": {"Si52": 1.847, "Si51": 1.851, "Si54": 1.856}, "bond_angles_degrees": [115, 116, 116], "iao_charge": -0.87, "size_check_eV": 0.0}], "near_atoms_angstrom": {"H284": [0.0, 0.0, 0.0], "C8": [0.32, -0.28, -1.02], "C36": [-0.93, 0.87, 1.42], "Si21": [-0.93, 0.88, -1.77], "Si26": [2.08, 0.24, -0.72], "Si20": [-0.01, -2.12, -0.67], "C41": [2.09, 0.16, 1.17], "C35": [-0.07, -2.09, 1.21], "Si54": [0.81, 1.39, 1.82], "Si51": [-1.36, -0.88, 1.84], "N11": [-0.52, 2.56, -1.26], "Si53": [1.64, -1.56, 1.82], "C4": [-2.82, 0.31, -1.54], "N12": [2.45, 1.93, -1.21], "C3": [-1.74, -2.57, -1.26], "Si27": [1.18, 3.1, -0.75], "Si18": [-3.11, -1.37, -0.67]}, "PBEsol's initial-state changes of the near atoms' lines, with no hole, eV": {"C8 1s": -2.03, "C36 1s": 0.19, "Si21 2p": 0.13, "Si26 2p": -0.11, "Si20 2p": 0.01, "C41 1s": -0.24, "C35 1s": -0.08, "Si54 2p": -0.18, "Si51 2p": -0.12, "N11 1s": 0.29, "Si53 2p": -0.01, "C4 1s": -0.14, "N12 1s": -0.02, "C3 1s": 0.04, "Si27 2p": 0.11, "Si18 2p": 0.03}}, {"charge": "−1", "net_spin_moment_mu_B": 0, "Fermi levels at which our DFT code's HSE06 has it lowest of the charges that stayed at the defect, in eV over the valence edge of 4H-SiC where that layer comes nearest, in a gap of 3.13 eV": [1.57, 3.13], "place": "2.1 Å into the 4H-SiC from interface 2", "new_bonds_angstrom": {"C8–H284": 1.11, "Si21–O275": 1.64}, "broken_bonds_angstrom": {"C8–O275": 2.72, "Si21–C36": 3.0}, "atoms_with_a_hole": [{"atom": "C41", "which": "2.4 Å from the defect's centre", "place": "3.3 Å into the 4H-SiC from interface 2", "bonds_angstrom": {"Si57": 1.862, "Si53": 1.889, "Si26": 1.898, "Si54": 1.92}, "iao_charge": -1.07, "C 1s shift, eV": {"HSE06": -0.47, "r²SCAN": -0.47, "PBEsol": -0.44}, "parts_of_PBEsol's_shift_eV": {"initial_state": -0.46, "final_state": 0.02}, "change_eV": {"HSE06": -0.76, "r²SCAN": -0.75, "PBEsol": -0.7}, "parts_of_PBEsol's_change_eV": {"initial_state": -0.74, "final_state": 0.04}, "size_check_eV": 0.01}, {"atom": "C8", "which": "bonded to the added H", "place": "1.1 Å into the 4H-SiC from interface 2", "bonds_angstrom": {"H284": 1.111, "Si26": 1.842, "Si21": 1.86, "Si20": 1.879}, "iao_charge": -1.07, "C 1s shift, eV": {"HSE06": -0.58, "r²SCAN": -0.55, "PBEsol": -0.55}, "parts_of_PBEsol's_shift_eV": {"initial_state": -0.84, "final_state": 0.29}, "change_eV": {"HSE06": -2.89, "r²SCAN": -2.83, "PBEsol": -2.76}, "parts_of_PBEsol's_change_eV": {"initial_state": -2.85, "final_state": 0.09}, "size_check_eV": 0.0}, {"atom": "C36", "which": "1.9 Å from the defect's centre", "place": "3.4 Å into the 4H-SiC from interface 2", "bonds_angstrom": {"Si52": 1.798, "Si51": 1.807, "Si54": 1.822}, "bond_angles_degrees": [112, 112, 113], "iao_charge": -1.21, "C 1s shift, eV": {"HSE06": -1.89, "r²SCAN": -1.86, "PBEsol": -1.71}, "parts_of_PBEsol's_shift_eV": {"initial_state": -1.54, "final_state": -0.17}, "change_eV": {"HSE06": -2.08, "r²SCAN": -2.05, "PBEsol": -1.89}, "parts_of_PBEsol's_change_eV": {"initial_state": -1.7, "final_state": -0.19}, "size_check_eV": -0.01}], "near_atoms_angstrom": {"H284": [0.0, 0.0, 0.0], "C8": [0.34, -0.29, -1.02], "C36": [-0.97, 0.89, 1.35], "Si21": [-0.94, 0.9, -1.66], "Si20": [-0.02, -2.09, -0.61], "Si26": [2.07, 0.25, -0.66], "C41": [2.06, 0.18, 1.23], "C35": [-0.09, -2.06, 1.27], "Si54": [0.71, 1.4, 1.85], "Si51": [-1.37, -0.79, 1.88], "Si53": [1.61, -1.54, 1.87], "N11": [-0.51, 2.62, -1.23], "C4": [-2.83, 0.33, -1.47], "C3": [-1.75, -2.55, -1.19], "N12": [2.44, 1.94, -1.15], "Si27": [1.16, 3.12, -0.69], "O275": [-0.89, 0.61, -3.26]}, "PBEsol's initial-state changes of the near atoms' lines, with no hole, eV": {"C8 1s": -2.85, "C36 1s": -1.7, "Si21 2p": -0.32, "Si20 2p": -0.48, "Si26 2p": -0.62, "C41 1s": -0.74, "C35 1s": -0.57, "Si54 2p": -0.83, "Si51 2p": -0.82, "Si53 2p": -0.44, "N11 1s": -0.34, "C4 1s": -0.59, "C3 1s": -0.36, "N12 1s": -0.45, "Si27 2p": -0.36, "O275 1s": -1.22}}], "agreement_of_the_functionals_on_the_changes": {"margin": 0.1, "all methods": {"on_each_atom's_sign": {"agree": 8, "disagree": 0}, "on_each_pair's_order": {"agree": 26, "disagree": 0, "too_close_to_tell": 2}}, "r²SCAN against HSE06": {"on_each_atom's_sign": {"agree": 8, "disagree": 0}, "on_each_pair's_order": {"agree": 26, "disagree": 0, "too_close_to_tell": 2}, "mean_difference": 0.0138, "mean_absolute_difference_as_percent_of_the_mean_size": 2.0, "mean_absolute_difference_in_changes_between_atoms_as_percent_of_their_mean_size": 2.0}, "PBEsol against HSE06": {"on_each_atom's_sign": {"agree": 8, "disagree": 0}, "on_each_pair's_order": {"agree": 26, "disagree": 0, "too_close_to_tell": 2}, "mean_difference": 0.03, "mean_absolute_difference_as_percent_of_the_mean_size": 5.6, "mean_absolute_difference_in_changes_between_atoms_as_percent_of_their_mean_size": 6.4}}, "median minutes for one hole on 32 CPUs, with each functional starting from the last one's orbitals": {"PBEsol": 3.2, "r²SCAN": 3.9, "HSE06": 20.2}, "run_times": ["single points of the ground state in VASP, in PBEsol, then r²SCAN, then HSE06, 4 runs (283 to 284 atoms): 1,793 to 4,130 s each on 32 vCPUs (AMD EPYC, Intel Xeon).", "single points with a core hole in VASP, in PBEsol, then r²SCAN, then HSE06, 12 runs (283 to 284 atoms): 1,109 to 3,492 s each on 32 vCPUs (AMD EPYC, Intel Xeon).", "single points with a core hole in VASP, in PBEsol, then r²SCAN (284 atoms): 1,242 s on 32 vCPUs (AMD EPYC)."]}